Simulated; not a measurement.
{"formula": "Cu3SbS4", "space_group": "Pmn2_1", "property": "Mössbauer parameters", "of": {"nucleus": "121Sb"}, "method": {"name": "r²SCAN", "program": "dft", "known_error": "In our tests its isomer shifts missed 16 measured ones by 0.5 mm/s on average, and its quadrupole couplings missed 83 measured ones of various elements, three of them Sb's, by 10% in the median."}, "notes": ["The parameters are for atoms at rest. The coupling is eQVzz, for a tabulated quadrupole moment Q of −543 mb (Stone, IAEA, INDC(NDS)-0833, 2021).", "The isomer shift is against InSb, from the density at the nucleus by a straight line that is fitted to measured shifts. In our tests that line put InSb itself at +0.47 mm/s, and not at zero. How well it ranks similar crystals hasn't been tested.", "Spin–orbit coupling is left out, which can move the gradients at and beside Sb. In our tests it moved some heavy elements' by next to nothing, and Bi's in Bi₂Se₃ by over half.", "The remaining notes are on the crystal's structure and ground state.", "A real form can lie above another if it is made at high pressure or temperature. DFT can also misrank two forms, as r²SCAN puts rutile above anatase, and hcp Co above bcc.", "r²SCAN puts Cu's and Ag's filled d levels too high, so such a compound's gap is typically 0.6 to 1.1 eV too narrow, and can close."], "caution": "The crystal's structure or ground state is in some doubt; see the notes after the results.", "values": {"sites": {"Sb": {"isomer_shift_mm_per_s": -0.62, "quadrupole_coupling_mm_per_s": -0.47, "Vzz_1e21_V_per_m2": 1.07, "asymmetry": 0.56, "Vzz_axis": "at 90° to its shortest bond (to S)"}}}, "structure": {"cell": {"a": 7.551, "b": 6.544, "c": 6.265}, "sites": [["Cu", "2a", 0, 0.1664, 0], ["Cu", "4b", 0.2514, 0.3317, 0.499], ["Sb", "2a", 0, 0.8332, 0.5025], ["S", "2a", 0, 0.1802, 0.6355], ["S", "2a", 0, 0.8324, 0.1144], ["S", "4b", 0.2388, 0.3429, 0.1351]], "relaxed_in": "r²SCAN", "starting_structure": "a calculated one from the Materials Project"}, "ground_state": {"method": "r²SCAN", "program": "dft", "energy_above_hull_meV_per_atom": 21, "magnetic_order": "none"}, "notes_on_the_results": {"notes": ["By Löwdin's projections, Sb's valence shell holds 1.52 s and 2.48 p electrons, of which the p orbital along the axis of Vzz holds 0.82 electrons, and the two across it 0.83 each on average. These counts move charge from anions to cations, so they compare only between sites with like neighbours, and to about 0.03 electron. So small an imbalance says little about the gradient. In a few test crystals an s electron was worth about −19 mm/s of shift, and a p electron +1.", "The remaining notes are on the crystal's structure and ground state.", "Another structure of this formula, a measured one (COD 9011133) in space group I-42m, lies 7 meV per atom below the crystal."]}, "run_times": {"this_property": ["r²SCAN single point with electric field gradients, 2 runs (16 atoms): 14 s (300 k-points) and 21 s (588 k-points) on 16 vCPUs (AMD EPYC).", "r²SCAN single point (16 atoms, 300 k-points): 48 s on 16 vCPUs (Intel Xeon).", "Together these used 22 vCPU-minutes."]}}